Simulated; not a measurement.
{"formula": "Tl2TiO3", "space_group": "Pnma", "property": "Seebeck coefficient against doping and temperature", "of": {"carriers": "electrons"}, "method": {"name": "Boltzmann equation at a constant relaxation time, on r²SCAN's bands with spin–orbit coupling", "program": "The DFT code and BoltzTraP2 26.3.1", "known_error": "In our only tests with gaps over 1 eV in r²SCAN, on three oxides and TiCoSb, whose gaps reach 2.2 eV, it fell short of all 14 measured coefficients, typically by a third. Our checks add no k-points between the lines that a note describes, so a value can occasionally be off by several times what they show, above all where many bands cross near an edge, as in a supercell."}, "notes": ["Each mass is that of one parabolic band with as many electrons and the same conductivity or Seebeck coefficient.", "The values without an axis are for grains of all orientations side by side.", "While one sign of carrier conducts, the coefficient depends on how the relaxation time changes with energy, and not on its length. The second set of values has scattering in proportion to the density of states, which in doped crystals missed measurements by more, nearly always falling short, and sometimes had the wrong sign.", "Doping only moves the Fermi level in the static crystal's bands, which is crude at 10²¹ per cm³. Phonon drag and polarons are left out, and whether the crystal can be so doped or so heated isn't calculated.", "The remaining notes are on the crystal's structure and ground state.", "The gap in r²SCAN is typically 20 to 30% too narrow, by our tests.", "With spin–orbit coupling a gap in r²SCAN is usually too narrow, so it needn't be nearer the real one than the gap without."], "values": {"net_doping_per_cm3": [1e+18, 1e+19, 1e+20, 1e+21], "seebeck_coefficient_microvolt_per_K": {"300 K": [-395, -205, -70, -34], "600 K": [-499, -304, -146, -66], "900 K": [-580, -384, -211, -94]}, "seebeck_coefficient_with_scattering_by_density_of_states_microvolt_per_K": {"300 K": [-349, -163, -31, -3], "600 K": [-433, -238, -64, 0], "900 K": [-486, -289, -106, -4]}, "seebeck_coefficient_by_axis_microvolt_per_K": {"a": {"300 K": [-395, -205, -69, -27], "600 K": [-497, -303, -143, -54], "900 K": [-573, -377, -202, -78]}, "b": {"300 K": [-395, -205, -75, -46], "600 K": [-512, -319, -172, -88], "900 K": [-614, -419, -249, -121]}, "c": {"300 K": [-396, -206, -68, -30], "600 K": [-494, -299, -136, -57], "900 K": [-567, -371, -195, -82]}}, "conductivity_over_relaxation_time_1e18_per_ohm_m_s": {"300 K": [0.063, 0.63, 5.9, 41], "600 K": [0.06, 0.59, 5.6, 38], "900 K": [0.054, 0.53, 5.0, 35]}, "conductivity_over_relaxation_time_by_axis_1e18_per_ohm_m_s": {"a": {"300 K": [0.06, 0.59, 5.6, 36], "600 K": [0.056, 0.56, 5.2, 32], "900 K": [0.05, 0.49, 4.5, 29]}, "b": {"300 K": [0.038, 0.38, 3.6, 40], "600 K": [0.037, 0.37, 3.7, 38], "900 K": [0.037, 0.37, 3.7, 36]}, "c": {"300 K": [0.092, 0.91, 8.6, 47], "600 K": [0.086, 0.86, 7.8, 43], "900 K": [0.074, 0.73, 6.7, 39]}}, "fermi_level_above_the_conduction_band_bottom_eV": {"300 K": [-0.05, 0.02, 0.16, 0.42], "600 K": [-0.16, -0.04, 0.13, 0.41], "900 K": [-0.31, -0.13, 0.08, 0.38]}, "conductivity_mass_in_electron_masses": {"300 K": [0.45, 0.45, 0.48, 0.69], "600 K": [0.47, 0.47, 0.51, 0.74], "900 K": [0.53, 0.53, 0.57, 0.81]}, "seebeck_mass_in_electron_masses": {"300 K": [0.47, 0.47, 0.51, 1.1], "600 K": [0.52, 0.53, 0.63, 1.1], "900 K": [0.65, 0.66, 0.76, 1.1]}, "highest_power_factor_over_relaxation_time_1e10_W_per_m_K2_s": {"300 K": 6.3, "600 K": 19, "900 K": 33}, "doping_at_that_power_factor_per_cm3": {"300 K": 5e+20, "600 K": 5e+20, "900 K": 6e+20}, "seebeck_coefficient_at_that_power_factor_microvolt_per_K": {"300 K": -50, "600 K": -89, "900 K": -118}, "with_a_coefficient_of_at_least_100_microvolt_per_K": {"highest_power_factor_over_relaxation_time_1e10_W_per_m_K2_s": {"300 K": 3.0, "600 K": 18}, "doping_at_that_power_factor_per_cm3": {"300 K": 3e+19, "600 K": 4e+20}, "seebeck_coefficient_at_that_power_factor_microvolt_per_K": {"300 K": -129, "600 K": -101}}, "gap_of_these_bands_eV": 2.26}, "structure": {"cell": {"a": 12.559, "b": 3.793, "c": 9.744}, "sites": [["Tl", "4c", 0.1019, 0.25, 0.1393], ["Tl", "4c", 0.1538, 0.25, 0.7628], ["Ti", "4c", 0.4037, 0.25, 0.9645], ["O", "4c", 0.0546, 0.25, 0.4617], ["O", "4c", 0.3036, 0.25, 0.0937], ["O", "4c", 0.3448, 0.25, 0.7938]], "relaxed_in": "r²SCAN", "starting_structure": "a calculated one from the Materials Project"}, "ground_state": {"method": "r²SCAN", "program": "dft", "energy_above_hull_meV_per_atom": 0, "magnetic_order": "none"}, "notes_on_the_results": {"notes": ["The bands have a gap of 2.26 eV, against a gap of 2.36 eV without spin–orbit coupling.", "The sums count the calculated bands' states within 1.2 eV of the band edges, with BoltzTraP2's limit on the Fermi function's argument (fd._FD_XMAX) set to 60. For the second set, our script finds the mean squared velocity at each energy in bins of 0.005 meV, on up to eight randomly shifted k-meshes.", "BoltzTraP2 interpolated the bands from 1,071 k-points that symmetry leaves distinct, and misses further points near the edges by about 1 meV. The crystal's lattice planes lie up to 12.6 Å apart, so each k-point near a band edge was put on a line of 16 across the zone, at right angles to those planes. As a check, the sums were repeated with lines of half as many, and with a Fourier series that is smoother from one line to the next, each time with other random shifts. That changes the given tables of Seebeck coefficients and conductivities by 3% or less, with a coefficient's size taken as at least 86 μV/K and at most 500.", "The highest power factor is sought among the dopings of 10¹⁷ to 10²¹ per cm³ that give the coefficient the carriers' own sign, and leave the Fermi level within 0.5 eV of the gap. At 300 and 600 K its coefficient is under 100 μV/K in size, so the carriers' own conduction of heat would leave a poor thermoelectric."]}, "run_times": {"this_property": ["r²SCAN+SOC single point with band energies, 3 runs (24 atoms, 20 k-points): from 26 s (bands at 24 k-points) to 82 s (bands at 123 k-points) on 16 vCPUs, summing to 3.0 min.", "r²SCAN+SOC single point with band energies, 5 runs (24 atoms, 20 k-points, bands at 168 k-points): 2.6 to 7.3 min each on 16 vCPUs (Intel Xeon), summing to 24 min.", "BoltzTraP2, band interpolation and Boltzmann transport, 3 runs (24 atoms, 16 bands): from 11 s (558 irreducible k-points) to 17 s (1,071 irreducible k-points) on 4 vCPUs (AMD EPYC), summing to 43 s.", "Together these used 7.3 vCPU-hours."]}}